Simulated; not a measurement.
{"series": "Knocking atoms off bare Mo(100), then modified (added F: 4 in the cell, or 5.1 per nm²), along the normal", "what_changes": "the kicked atoms", "about": "These values are gathered from the members' own records, and the series may have further members that aren't given here. A pair of members is compared in the methods that have both. The methods disagree on it if two put it in opposite orders, each by more than any stated margin, and it's otherwise too close to tell if one is within that margin. Signs are counted likewise. A percentage is null where the mean size is within the margin. Agreement between methods doesn't show that they're right.", "quantities": [{"quantity": "the least kick that takes it off, in eV", "methods_and_checks": ["Molecular dynamics in r²SCAN in VASP, on few k-points, with each threshold found to within 3%. Where surfaces are compared, each has one site, chosen for its few bonds to the host, and beside a foreign atom if any is. It needn't be the easiest site. A group's atoms all get the same velocity, and the threshold for a recoil of just one of them could be quite different. A sample was searched again in other functionals. Three thresholds in r²SCAN were checked against electron-beam damage. A threshold's largest part is the energy to free an atom, which was checked by 24 elements' cohesive energies, without zero-point or spin–orbit terms. In r²SCAN those are a mean of 0.36 eV (6%) off, and the differences between elements 0.51 eV (25%), of which 94% have the right sign. The three thresholds meet the marks that were set beforehand, but those differences miss theirs, of 20%, so a comparison between elemental solids is rough."], "members": [{"member": "F from atom 26, with 2 bonds to Mo", "note": "Its own record lists doubts.", "r²SCAN": 5.83}, {"member": "Mo from atom 24, with 10 bonds to F and Mo", "note": "It probably has to squeeze past another atom. Its own record lists doubts.", "r²SCAN": 6.91}, {"member": "MoF from atom 24, with 10 bonds to Mo", "note": "Its own record lists doubts.", "r²SCAN": 7.14}]}, {"quantity": "the frozen removal energy, in eV", "methods_and_checks": ["In VASP, on few k-points. The energy to take the kicked atoms far away with every atom frozen, theirs and the slab's, as single points on the r²SCAN structure. The slab and the free atoms are each neutral, and each the lowest that a few starting spins led to. The other methods start from r²SCAN's electronic states, and only rVV10 has long-range dispersion. Nothing relaxes, so it's more than a desorption energy. It can't be measured."], "members": [{"member": "F from atom 26, with 2 bonds to Mo", "note": "Its own record lists doubts.", "r²SCAN": 5.69, "r²SCAN+rVV10": 5.77, "PBEsol": 5.94, "RPBE": 5.24}, {"member": "Mo from atom 24, with 10 bonds to F and Mo", "note": "Its own record lists doubts.", "r²SCAN": 6.8, "r²SCAN+rVV10": 7.2, "PBEsol": 8.42, "RPBE": 6.48}, {"member": "MoF from atom 24, with 10 bonds to Mo", "note": "Its own record lists doubts.", "r²SCAN": 7.1, "r²SCAN+rVV10": 7.54, "PBEsol": 8.47, "RPBE": 6.46}], "agreement": {"margin": 0.1, "all methods": {"on_each_member's_sign": {"agree": 3, "disagree": 0}, "on_each_pair's_order": {"agree": 2, "disagree": 0, "too_close_to_tell": 1}}, "r²SCAN+rVV10 against r²SCAN": {"on_each_member's_sign": {"agree": 3, "disagree": 0}, "on_each_pair's_order": {"agree": 3, "disagree": 0}, "mean_difference": 0.307, "mean_absolute_difference_as_percent_of_the_mean_size": 4.7, "mean_absolute_difference_in_changes_between_members_as_percent_of_their_mean_size": 25.5}, "PBEsol against r²SCAN": {"on_each_member's_sign": {"agree": 3, "disagree": 0}, "on_each_pair's_order": {"agree": 2, "disagree": 0, "too_close_to_tell": 1}, "mean_difference": 1.08, "mean_absolute_difference_as_percent_of_the_mean_size": 16.5, "mean_absolute_difference_in_changes_between_members_as_percent_of_their_mean_size": 97.2}, "RPBE against r²SCAN": {"on_each_member's_sign": {"agree": 3, "disagree": 0}, "on_each_pair's_order": {"agree": 2, "disagree": 0, "too_close_to_tell": 1}, "mean_difference": -0.47, "mean_absolute_difference_as_percent_of_the_mean_size": 7.2, "mean_absolute_difference_in_changes_between_members_as_percent_of_their_mean_size": 22.7}}}]}